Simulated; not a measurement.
{"series": "Ions by the loss of NMe2 from SnMe₃₋ₙ(NMe2)ₙ, in the gas", "what_changes": "the number of Me ligands that NMe2 replaces, n", "about": "These values are gathered from the members' own records, and the series may have further members that aren't given here. A pair of members is compared in the methods that have both. The methods disagree on it if two put it in opposite orders, each by more than any stated margin, and it's otherwise too close to tell if one is within that margin. Signs are counted likewise. A percentage is null where the mean size is within the margin. Agreement between methods doesn't show that they're right.", "quantities": [{"quantity": "the threshold at 0 K of dissociative attachment, with the electron on what is lost, in eV", "methods_and_checks": ["A threshold is the least energy that an electron has to bring for the parts at rest, with no barrier or resonance calculated, and a negative one means that the step gives out energy. Single points in PySCF, in a triple-zeta basis with diffuse functions (quadruple zeta for CCSD(T)), on ωB97X-D3(BJ) structures, with a shared spin–orbit shift and, unless the value is vertical, zero-point energy. A member may never have been made. Each ion has the lowest form that any start reached. Other isomers weren't searched for, and may lie lower. Thresholds of attachment aren't checked against measurements."], "members": [{"member": "e⁻ + SnMe2(NMe2) → SnMe2 + NMe2⁻", "ωB97M-V": 1.07, "PBE0-D3(BJ)": 1.16, "r²SCAN-D4": 1.18, "B2GP-PLYP-D3(BJ)": 1.12, "CCSD(T)": 1.11}, {"member": "e⁻ + SnMe(NMe2)2 → SnMe(NMe2) + NMe2⁻", "ωB97M-V": 0.54, "PBE0-D3(BJ)": 0.62, "r²SCAN-D4": 0.62, "B2GP-PLYP-D3(BJ)": 0.55}, {"member": "e⁻ + Sn(NMe2)3 → Sn(NMe2)2 + NMe2⁻", "ωB97M-V": 0.31, "PBE0-D3(BJ)": 0.41, "r²SCAN-D4": 0.42, "B2GP-PLYP-D3(BJ)": 0.32}], "agreement": {"margin": 0.05, "all methods": {"on_each_member's_sign": {"agree": 3, "disagree": 0}, "on_each_pair's_order": {"agree": 3, "disagree": 0}}, "PBE0-D3(BJ) against ωB97M-V": {"on_each_member's_sign": {"agree": 3, "disagree": 0}, "on_each_pair's_order": {"agree": 3, "disagree": 0}, "mean_difference": 0.09, "mean_absolute_difference_as_percent_of_the_mean_size": 14.1, "mean_absolute_difference_in_changes_between_members_as_percent_of_their_mean_size": 2.6}, "r²SCAN-D4 against ωB97M-V": {"on_each_member's_sign": {"agree": 3, "disagree": 0}, "on_each_pair's_order": {"agree": 3, "disagree": 0}, "mean_difference": 0.1, "mean_absolute_difference_as_percent_of_the_mean_size": 15.6, "mean_absolute_difference_in_changes_between_members_as_percent_of_their_mean_size": 3.9}, "B2GP-PLYP-D3(BJ) against ωB97M-V": {"on_each_member's_sign": {"agree": 3, "disagree": 0}, "on_each_pair's_order": {"agree": 3, "disagree": 0}, "mean_difference": 0.0233, "mean_absolute_difference_as_percent_of_the_mean_size": 3.6, "mean_absolute_difference_in_changes_between_members_as_percent_of_their_mean_size": 5.3}}}, {"quantity": "the threshold at 0 K of dissociative ionisation, in eV", "methods_and_checks": ["A threshold is the least energy that an electron has to bring for the parts at rest, with no barrier or resonance calculated, and a negative one means that the step gives out energy. Single points in PySCF, in a triple-zeta basis with diffuse functions (quadruple zeta for CCSD(T)), on ωB97X-D3(BJ) structures, with a shared spin–orbit shift and, unless the value is vertical, zero-point energy. A member may never have been made. Each ion has the lowest form that any start reached. Other isomers weren't searched for, and may lie lower. The check that follows covers only the members that are marked as within it. On 16 measured thresholds of dissociative ionisation (of halomethanes, three hydrides and three carbonyls), ωB97M-V is off by a mean of 0.25 eV (2.1%), which passes the limit of 3% that was set beforehand, as do its trends."], "members": [{"member": "e⁻ + SnMe2(NMe2) → SnMe2⁺ + NMe2 + 2 e⁻", "ωB97M-V": 9.2, "PBE0-D3(BJ)": 9.13, "r²SCAN-D4": 9.13, "B2GP-PLYP-D3(BJ)": 9.25, "CCSD(T)": 9.39}, {"member": "e⁻ + SnMe(NMe2)2 → SnMe(NMe2)⁺ + NMe2 + 2 e⁻", "ωB97M-V": 8.51, "PBE0-D3(BJ)": 8.37, "r²SCAN-D4": 8.35, "B2GP-PLYP-D3(BJ)": 8.53}, {"member": "e⁻ + Sn(NMe2)3 → Sn(NMe2)2⁺ + NMe2 + 2 e⁻", "ωB97M-V": 7.9, "PBE0-D3(BJ)": 7.77, "r²SCAN-D4": 7.72, "B2GP-PLYP-D3(BJ)": 7.85}], "agreement": {"margin": 0.05, "all methods": {"on_each_member's_sign": {"agree": 3, "disagree": 0}, "on_each_pair's_order": {"agree": 3, "disagree": 0}}, "PBE0-D3(BJ) against ωB97M-V": {"on_each_member's_sign": {"agree": 3, "disagree": 0}, "on_each_pair's_order": {"agree": 3, "disagree": 0}, "mean_difference": -0.113, "mean_absolute_difference_as_percent_of_the_mean_size": 1.3, "mean_absolute_difference_in_changes_between_members_as_percent_of_their_mean_size": 5.4}, "r²SCAN-D4 against ωB97M-V": {"on_each_member's_sign": {"agree": 3, "disagree": 0}, "on_each_pair's_order": {"agree": 3, "disagree": 0}, "mean_difference": -0.137, "mean_absolute_difference_as_percent_of_the_mean_size": 1.6, "mean_absolute_difference_in_changes_between_members_as_percent_of_their_mean_size": 8.5}, "B2GP-PLYP-D3(BJ) against ωB97M-V": {"on_each_member's_sign": {"agree": 3, "disagree": 0}, "on_each_pair's_order": {"agree": 3, "disagree": 0}, "mean_difference": 0.00667, "mean_absolute_difference_as_percent_of_the_mean_size": 0.5, "mean_absolute_difference_in_changes_between_members_as_percent_of_their_mean_size": 7.7}}}, {"quantity": "the threshold at 0 K of dissociative attachment, with the electron on what remains, in eV", "methods_and_checks": ["A threshold is the least energy that an electron has to bring for the parts at rest, with no barrier or resonance calculated, and a negative one means that the step gives out energy. Single points in PySCF, in a triple-zeta basis with diffuse functions (quadruple zeta for CCSD(T)), on ωB97X-D3(BJ) structures, with a shared spin–orbit shift and, unless the value is vertical, zero-point energy. A member may never have been made. Each ion has the lowest form that any start reached. Other isomers weren't searched for, and may lie lower. Thresholds of attachment aren't checked against measurements."], "members": [{"member": "e⁻ + SnMe2(NMe2) → SnMe2⁻ + NMe2", "ωB97M-V": 0.83, "PBE0-D3(BJ)": 0.78, "r²SCAN-D4": 0.69, "B2GP-PLYP-D3(BJ)": 0.88, "CCSD(T)": 0.86}, {"member": "e⁻ + SnMe(NMe2)2 → SnMe(NMe2)⁻ + NMe2", "ωB97M-V": 0.57, "PBE0-D3(BJ)": 0.53, "r²SCAN-D4": 0.48, "B2GP-PLYP-D3(BJ)": 0.63}, {"member": "e⁻ + Sn(NMe2)3 → Sn(NMe2)2⁻ + NMe2", "ωB97M-V": 0.32, "PBE0-D3(BJ)": 0.31, "r²SCAN-D4": 0.28, "B2GP-PLYP-D3(BJ)": 0.39}], "agreement": {"margin": 0.05, "all methods": {"on_each_member's_sign": {"agree": 3, "disagree": 0}, "on_each_pair's_order": {"agree": 3, "disagree": 0}}, "PBE0-D3(BJ) against ωB97M-V": {"on_each_member's_sign": {"agree": 3, "disagree": 0}, "on_each_pair's_order": {"agree": 3, "disagree": 0}, "mean_difference": -0.0333, "mean_absolute_difference_as_percent_of_the_mean_size": 5.8, "mean_absolute_difference_in_changes_between_members_as_percent_of_their_mean_size": 7.8}, "r²SCAN-D4 against ωB97M-V": {"on_each_member's_sign": {"agree": 3, "disagree": 0}, "on_each_pair's_order": {"agree": 3, "disagree": 0}, "mean_difference": -0.09, "mean_absolute_difference_as_percent_of_the_mean_size": 15.7, "mean_absolute_difference_in_changes_between_members_as_percent_of_their_mean_size": 19.6}, "B2GP-PLYP-D3(BJ) against ωB97M-V": {"on_each_member's_sign": {"agree": 3, "disagree": 0}, "on_each_pair's_order": {"agree": 3, "disagree": 0}, "mean_difference": 0.06, "mean_absolute_difference_as_percent_of_the_mean_size": 10.5, "mean_absolute_difference_in_changes_between_members_as_percent_of_their_mean_size": 3.9}}}]}